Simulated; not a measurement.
{"material": "Hf0.5Zr0.5O2 with Gd on 6.25% of the cation sites and compensating vacancies on 1.56% of the O sites, as a (111) film at -2% biaxial strain", "wanted": "its permittivity, stiffness and piezoelectric constants", "series": ["Hf0.5Zr0.5O2 with 2 X on cation sites and 1 anion vacancy, in a cell of 32 formula units, as a (111) film at -2% strain: the element X changes", "Hf0.5Zr0.5O2 with 2 Gd on cation sites and 1 anion vacancy, in a cell of 32 formula units, as a (111) film: the strain changes", "Fluorite oxides with 2 Gd on cation sites and 1 anion vacancy, in a cell of 32 formula units, as a (111) film at -2% strain: the host changes", "Hf0.5Zr0.5O2 with 2n Gd on cation sites and n anion vacancies, in a cell of 32 formula units, as a (111) film at -2% strain: the number n changes"], "method": "Plane-wave PAW DFT in our DFT code, at 0 K, in a neutral periodic cell of 32 formula units, Hf15Zr15Gd2O63, with a smooth cutoff centred at 570 eV (510 in HSE06). Structures were searched with the learned potential PET-MAD, and relaxed on the forces of r²SCAN+rVV10. The cations are in one fixed quasi-random arrangement. Vacancies and guest anions are on the lowest sites that a search of each stress-free phase found. The search for the tetragonal phase leans against forms in which Hf and Zr lose their eighth bond, so such a form can lie lower. The film is a bulk cell with no surfaces, whose plane is held at this strain from the same composition's stress-free polar phase (positive is tensile). It can stretch and shear out of that plane. The other phases are clamped to that plane, each in the lowest of the orientations that fit it best. One that wasn't found may last in an orientation that fits less well. The 4f shell of Gd is held in the core. Values in r²SCAN, PBEsol and LDA are each relaxed again in that functional, on its own lattice. Gaps are between the last filled and the first empty level on four k-points that include Γ, after a search for lower electronic states, and HSE06's are on the r²SCAN+rVV10 structures. Optical permittivities and Born charges are by perturbation theory, on k-points that our DFT code refines. The ions' harmonic response, the stiffness and the Berry phases are by finite differences on the k-point (¼, ¼, ¼).", "definitions": "Permittivities are relative and at fixed strain, stiffnesses are at fixed field, and piezoelectric constants are the proper ones. All are those of one domain, with no part from moving walls, hopping defects or a change of phase. Axes 1, 2 and 3 are x, y and z, which lie along or near each cell's a, b and c. In the polar phase a is the long axis, and c points along the polarisation as counted from the fluorite structure. The tetragonal phase has a cell like the fluorite's, and its fourfold axis is that of its largest shift, which is usually a. d33f is along the normal of the film, with the plane across it clamped. A mean is a third of the trace. Stiffnesses are the slopes of the stress in the strained state, and C13 is that of σ3. The effective polar frequency is that at which one vibration with all the Born charges' strength would give the ions' part of the permittivity. The shifts are means along axis 3, for a field or a strain along it, and linearity is tested only there. Coordinations are Hoppe's effective ones.", "known_errors": ["Mean errors of r²SCAN+rVV10 against measurements at room temperature, with marks that were set beforehand: monoclinic and polar fluorites' static permittivity, 17% on 4 values (mark 25%); bulk yttria-stabilised zirconia's static permittivity, 21% on 4 values (mark 20%) and 44% on 1 change with doping, which misses; doped tetragonal and cubic films' static permittivity, 41% on 6 values (mark 25%), which misses; yttria-stabilised zirconia's optical permittivity, 9% on 1 value (mark 10%).", "For HfO2 and its alloys alone, the sizes were off by these amounts: static permittivity −31 to +145% (8 values).", "For ZrO2 and its alloys alone, the sizes were off by these amounts: static permittivity −11 to +27% (6 values); optical permittivity +9% (1 value).", "Laboratories differ by up to about half on these permittivities. Stiffnesses, piezoelectric constants, strained films and uncompensated vacancies weren't checked against measurements.", "Against denser k-meshes, in one or two doped cells, the semilocal permittivities, stiffnesses and e33 moved by 0.2% at most, and the shears' e by under 2%, but the one k-point splits tetragonal HfO2's two equal principal values by up to 6%.", "In 16 polar cells VASP, along our DFT code's patterns of shifts, differed on average by 2.9% in the ions' part of ε33, 3.7% in e33 and 0.6% in C33.", "In 3 doped hafnias, the standard deviation between two or three quasi-random arrangements was 0 to 2% in the monoclinic phase's mean static permittivity, 1 to 5% in the polar one's, 18 to 39% in the tetragonal one's and 7 to 43% in e33.", "In 5 doped zirconias, the standard deviation between two or three quasi-random arrangements was 0 to 1% in the monoclinic phase's mean static permittivity, 1 to 10% in the polar one's, 2 to 7% in the tetragonal one's and 3 to 32% in e33."], "doubts": ["Some of these results are doubtful; see the notes after them."], "phases": {"polar orthorhombic (Pca2₁)": {"mean_static_permittivity": {"r²SCAN+rVV10": 22.2, "r²SCAN": 22.9, "PBEsol": 23.6, "LDA": 22.5}, "static_permittivity_normal_to_the_film": {"r²SCAN+rVV10": 23.0, "r²SCAN": 23.8, "PBEsol": 24.4, "LDA": 23.0}, "static_permittivity_11_22_33": {"r²SCAN+rVV10": [19.2, 23.0, 24.5], "r²SCAN": [19.7, 23.8, 25.1], "PBEsol": [20.3, 24.8, 25.6], "LDA": [19.3, 23.6, 24.7]}, "mean_optical_permittivity": {"r²SCAN+rVV10": 4.85, "r²SCAN": 4.82, "PBEsol": 5.27, "LDA": 5.28}, "e33_C_per_m2": {"r²SCAN+rVV10": -1.92, "r²SCAN": -1.63, "PBEsol": -1.78, "LDA": -2.13}, "e31_C_per_m2": {"r²SCAN+rVV10": -0.94, "r²SCAN": -1.07, "PBEsol": -0.85, "LDA": -0.6}, "e32_C_per_m2": {"r²SCAN+rVV10": -1.73, "r²SCAN": -1.65, "PBEsol": -1.62, "LDA": -1.68}, "e15_C_per_m2": {"r²SCAN+rVV10": -0.11, "r²SCAN": -0.15, "PBEsol": -0.1, "LDA": -0.02}, "e24_C_per_m2": {"r²SCAN+rVV10": 0.73, "r²SCAN": 0.74, "PBEsol": 0.79, "LDA": 0.82}, "d33f_pm_per_V": {"r²SCAN+rVV10": -3.91, "r²SCAN": -4.13, "PBEsol": -3.72, "LDA": -3.39}, "C11_C22_C33_GPa": {"r²SCAN+rVV10": [411, 394, 381], "r²SCAN": [394, 396, 391], "PBEsol": [393, 381, 371], "LDA": [424, 399, 378]}, "C23_C13_C12_GPa": {"r²SCAN+rVV10": [134, 139, 175], "r²SCAN": [136, 133, 166], "PBEsol": [134, 138, 171], "LDA": [141, 156, 191]}, "C44_C55_C66_GPa": {"r²SCAN+rVV10": [88, 87, 124], "r²SCAN": [86, 81, 119], "PBEsol": [81, 81, 117], "LDA": [86, 88, 126]}, "gap_eV": {"r²SCAN+rVV10": 3.75, "r²SCAN": 3.82, "PBEsol": 3.34, "LDA": 3.3, "HSE06": 4.84}, "lattice_constants_A": {"r²SCAN+rVV10": [5.217, 5.026, 5.074], "r²SCAN": [5.232, 5.039, 5.09], "PBEsol": [5.208, 5.022, 5.069], "LDA": [5.162, 4.984, 5.026]}, "what_explains_them_in_r²SCAN+rVV10": {"angles_deg": [88.3, 88.5, 88.6], "volume_per_cation_site_A3": 33.23, "density_g_per_cm3": 8.384, "by_element": {"Gd": {"coordination": 6.4, "bond_A": 2.278, "bader_charge_e": 2.19, "mean_born_charge_e": 4.05, "shift_against_O_pm_per_MV_per_cm": 1.04, "shift_against_O_pm_per_percent_of_strain": -2.28}, "Hf": {"coordination": 6.7, "bond_A": 2.117, "bader_charge_e": 2.72, "mean_born_charge_e": 5.22, "shift_against_O_pm_per_MV_per_cm": 0.81, "shift_against_O_pm_per_percent_of_strain": -1.3}, "Zr": {"coordination": 6.6, "bond_A": 2.128, "bader_charge_e": 2.68, "mean_born_charge_e": 5.3, "shift_against_O_pm_per_MV_per_cm": 0.82, "shift_against_O_pm_per_percent_of_strain": -1.28}, "O": {"coordination": 3.4, "bond_A": 2.127, "bader_charge_e": -1.36, "mean_born_charge_e": -2.63}}, "mean_stress_in_the_plane_GPa": -7.9, "anions'_mean_polar_shift_A": 0.281, "vacancies'_and_guest_anions'_sites": [{"what": "anion vacancy", "bonded_sites": ["Gd", "Hf", "Zr"], "nearest_dopant_A": 2.0}], "effective_polar_frequency_per_cm": 312, "ions'_part_of_the_permittivity_33": {"linear": 19.8, "between fields of ±1 MV/cm": 19.8}, "with_the_ions_clamped": {"e33_C_per_m2": 0.61, "C33_GPa": 451}, "ions'_part_of_e33_C_per_m2": {"linear": -2.53, "between strains of ±0.5%": -2.53}}}, "tetragonal (P4₂/nmc)": {"orientation": "It has its fourfold axis at about 55° to the film's normal.", "mean_static_permittivity": {"r²SCAN+rVV10": 28.4, "r²SCAN": 28.9, "PBEsol": 29.4, "LDA": 30.8}, "static_permittivity_normal_to_the_film": {"r²SCAN+rVV10": 31.0, "r²SCAN": 30.2, "PBEsol": 31.6, "LDA": 36.0}, "static_permittivity's_principal_values": {"r²SCAN+rVV10": [19.9, 32.5, 33.0], "r²SCAN": [20.0, 31.7, 34.9], "PBEsol": [21.2, 33.2, 33.9], "LDA": [21.5, 33.4, 37.5]}, "mean_optical_permittivity": {"r²SCAN+rVV10": 4.82, "r²SCAN": 4.78, "PBEsol": 5.23, "LDA": 5.27}, "gap_eV": {"r²SCAN+rVV10": 4.57, "r²SCAN": 4.59, "PBEsol": 4.06, "LDA": 4.05, "HSE06": 5.72}, "lattice_constants_A": {"r²SCAN+rVV10": [5.116, 5.091, 5.207], "r²SCAN": [5.132, 5.108, 5.24], "PBEsol": [5.111, 5.085, 5.202], "LDA": [5.064, 5.039, 5.128]}, "share_of_Hf_and_Zr_with_eight_bonds_of_those_that_vacancies_allow": {"r²SCAN+rVV10": 0.42, "r²SCAN": 0.3, "PBEsol": 0.34, "LDA": 0.5}, "what_explains_them_in_r²SCAN+rVV10": {"angles_deg": [86.2, 88.2, 89.0], "volume_per_cation_site_A3": 33.81, "density_g_per_cm3": 8.239, "by_element": {"Gd": {"coordination": 7.8, "bond_A": 2.346, "bader_charge_e": 2.22, "mean_born_charge_e": 4.02, "shift_against_O_pm_per_MV_per_cm": 0.66}, "Hf": {"coordination": 6.4, "bond_A": 2.117, "bader_charge_e": 2.72, "mean_born_charge_e": 5.19, "shift_against_O_pm_per_MV_per_cm": 0.63}, "Zr": {"coordination": 6.6, "bond_A": 2.149, "bader_charge_e": 2.69, "mean_born_charge_e": 5.34, "shift_against_O_pm_per_MV_per_cm": 0.65}, "O": {"coordination": 3.3, "bond_A": 2.143, "bader_charge_e": -1.36, "mean_born_charge_e": -2.63}}, "mean_stress_in_the_plane_GPa": -1.7, "anions'_mean_tetragonal_shift_along_a_b_c_A": [0.0, 0.04, 0.26], "vacancies'_and_guest_anions'_sites": [{"what": "anion vacancy", "bonded_sites": ["Hf", "Hf", "Hf", "Zr"], "nearest_dopant_A": 4.3}], "effective_polar_frequency_per_cm": 264, "ions'_part_of_the_permittivity_33": {"linear": 16.0, "between fields of ±1 MV/cm": 16.0}}}, "monoclinic (P2₁/c)": {"not_found": "It relaxed to a structure nearer to the tetragonal phase. It ended 0.23 Å rms from the pure tetragonal phase, with 1 atom over 0.7 Å from its sites, and 19% of the way to the polar phase."}}, "changes": {"from": "Hf0.5Zr0.5O2 with Gd on 6.25% of the cation sites and compensating vacancies on 1.56% of the O sites, as a (111) film at 0% biaxial strain", "the polar phase's static permittivity normal to the film": {"r²SCAN+rVV10": 0.1, "r²SCAN": 0.2, "PBEsol": 0.2, "LDA": 0.1, "methods_agree_on_the_sign": "too close to tell"}, "the polar phase's e33, in C/m²": {"r²SCAN+rVV10": -0.47, "r²SCAN": -0.36, "PBEsol": -0.45, "LDA": -0.6, "methods_agree_on_the_sign": "yes"}, "the polar phase's d33 with its plane clamped, in pm/V": {"r²SCAN+rVV10": -1.54, "r²SCAN": -1.68, "PBEsol": -1.62, "LDA": -1.59, "methods_agree_on_the_sign": "yes"}, "the tetragonal phase's static permittivity normal to the film, with its fourfold axis at about 55° to the film's normal": {"r²SCAN+rVV10": -6.3, "r²SCAN": -10.4, "PBEsol": -7.7, "LDA": 1.5, "methods_agree_on_the_sign": "no", "note": "In at least one method the other case's tetragonal cell is far from its pure phase."}}, "r²SCAN+rVV10_structure_of_the_polar_phase": {"cell_A": [[10.432, 0.138, 0.161], [0.105, 10.051, 0.161], [0.105, 0.138, 10.146]], "fractional_positions": {"Gd": "0.9915 0.9993 0.9954; 0.7597 0.4912 0.7441", "Hf": "0.9846 0.9910 0.5009; 0.0194 0.7585 0.2508; 0.9851 0.4914 0.4964; 0.0138 0.2579 0.7494; 0.7348 0.7603 0.4958; 0.7335 0.2563 0.4986; 0.5005 0.7633 0.7418; 0.5151 0.7585 0.2487; 0.4865 0.4910 0.0040; 0.4863 0.4883 0.5024; 0.5152 0.2551 0.7531; 0.2663 0.9890 0.2471; 0.2352 0.7570 0.9993; 0.2321 0.7580 0.4971; 0.2332 0.2623 0.0045", "Zr": "0.0180 0.7553 0.7503; 0.9868 0.4915 0.0003; 0.0186 0.2600 0.2540; 0.7638 0.9849 0.7462; 0.7675 0.9926 0.2543; 0.7417 0.7675 0.0187; 0.7659 0.4901 0.2503; 0.7335 0.2589 0.0030; 0.4863 0.9938 0.9954; 0.4845 0.9949 0.4968; 0.5155 0.2582 0.2520; 0.2591 0.9906 0.7492; 0.2651 0.4853 0.7485; 0.2673 0.4910 0.2516; 0.2336 0.2570 0.4997", "O": "0.8619 0.8466 0.8728; 0.8818 0.8475 0.6230; 0.8723 0.8534 0.3776; 0.8791 0.8485 0.1334; 0.9332 0.5913 0.8207; 0.8224 0.5917 0.5513; 0.9383 0.5851 0.3096; 0.8116 0.5847 0.0592; 0.8736 0.3420 0.8781; 0.8824 0.3504 0.6210; 0.8678 0.3548 0.3769; 0.8835 0.3567 0.1276; 0.9280 0.0846 0.7931; 0.8109 0.0813 0.5607; 0.9349 0.0883 0.3198; 0.8093 0.0923 0.0783; 0.6181 0.8573 0.8715; 0.6286 0.8887 0.6238; 0.6159 0.8909 0.3738; 0.6312 0.9005 0.1265; 0.5803 0.6461 0.5890; 0.6868 0.6645 0.3162; 0.5710 0.6570 0.0700; 0.6115 0.3850 0.8790; 0.6261 0.3807 0.6210; 0.6192 0.3956 0.3748; 0.6322 0.3942 0.1271; 0.6745 0.1443 0.8302; 0.5650 0.1539 0.5727; 0.6816 0.1601 0.3246; 0.5602 0.1602 0.0715; 0.3652 0.8540 0.8717; 0.3782 0.8524 0.6185; 0.3671 0.8524 0.3710; 0.3873 0.8534 0.1200; 0.4530 0.5879 0.8223; 0.3247 0.5927 0.5730; 0.4373 0.5896 0.3225; 0.3208 0.5903 0.0713; 0.3679 0.3539 0.8750; 0.3826 0.3507 0.6250; 0.3711 0.3562 0.3777; 0.3816 0.3528 0.1256; 0.4306 0.0832 0.8129; 0.3145 0.0875 0.5689; 0.4328 0.0868 0.3165; 0.3169 0.0871 0.0661; 0.1226 0.8817 0.8666; 0.1321 0.8931 0.6201; 0.1175 0.8949 0.3733; 0.1422 0.8866 0.1284; 0.1909 0.6525 0.8222; 0.0708 0.6546 0.5693; 0.1856 0.6594 0.3227; 0.0649 0.6622 0.0675; 0.1182 0.3910 0.8744; 0.1325 0.3928 0.6259; 0.1199 0.3944 0.3751; 0.1362 0.4027 0.1261; 0.1754 0.1531 0.8305; 0.0650 0.1592 0.5669; 0.1882 0.1593 0.3206; 0.0721 0.1735 0.0801"}}, "notes_on_the_results": {"doubts": ["In every method the tetragonal cell has distorted with the cell's own period, and only 30 to 50% of the Hf and Zr that could have eight bonds keep them. That can halve its permittivity."]}, "run_times": ["one phase's search with PET-MAD, and its r²SCAN+rVV10 relaxations in our DFT code, 3 runs (95 atoms): 1,037 to 1,419 s each on 4 vCPUs (AMD EPYC).", "one phase's search with PET-MAD, and its r²SCAN+rVV10 relaxations in our DFT code, 3 runs (95 atoms): 1,572 to 1,652 s each on 8 vCPUs (AMD EPYC).", "one phase's r²SCAN+rVV10 relaxations in our DFT code as a clamped film, with starts and steps from PET-MAD, 3 runs (95 atoms): 637 to 1,013 s each on 8 vCPUs (Intel Xeon).", "r²SCAN+rVV10 relaxations and responses to fields and strains, for 2 phases, in our DFT code (95 atoms): 4,365 s on 16 vCPUs (AMD EPYC 9755).", "the phases relaxed again in r²SCAN, in our DFT code, with steps from PET-MAD (95 atoms): 244 s on 8 vCPUs (AMD EPYC 9755).", "r²SCAN relaxations and responses to fields and strains, for 2 phases, in our DFT code (95 atoms): 1,382 s on 16 vCPUs (AMD EPYC).", "the phases relaxed again in PBEsol, in our DFT code, with steps from PET-MAD (95 atoms): 186 s on 8 vCPUs (AMD EPYC).", "PBEsol relaxations and responses to fields and strains, for 2 phases, in our DFT code (95 atoms): 2,413 s on 16 vCPUs (Intel Xeon).", "the phases relaxed again in LDA, in our DFT code, with steps from PET-MAD (95 atoms): 324 s on 8 vCPUs (Intel Xeon).", "LDA relaxations and responses to fields and strains, for 2 phases, in our DFT code (95 atoms): 747 s on 16 vCPUs (AMD EPYC).", "HSE06 single points in our DFT code, with a search for lower electronic states (95 atoms): 1,116 s on 16 vCPUs (Intel Xeon)."]}